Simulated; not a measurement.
{"material": "amorphous SiO₂/largely crystalline HfO₂ with an oxide layer of 75% Ga and 25% Te", "family": "dipole layers between amorphous silica and largely crystalline hafnia", "design": {"dopant": "Te", "codopant": "Ga", "share": 75}, "added_cations_1e14_per_cm2": {"Ga": 5.44, "Te": 1.81}, "method": "Learned potentials made this structure. NEP89 quenched the two films, and PET-MAD relaxed them, and then, with every mass set to 25 u, melted the middle of the stack at 5000 K, held it at 3200 K for 4.5 ps, cooled it to 1400 K in 9 ps and then to 100 K, and relaxed it. r²SCAN at 500 eV (PAW, Γ point, dipole correction) then relaxed it for up to 12 steps, towards 0.12 eV/Å. Atoms tagged 0 stayed where the potentials put them, and those tagged 2 moved as one body. The undoped stacks' and crystalline oxides' values were calculated beforehand in the DFT code, with the same PAW files. A threshold shift is the vacuum step of a blank, which is the same stack with a layer of HfO₂, less this stack's.", "check_against_measurements": "This method missed its check: for six elements, differences between mean shifts were 0.32 V off, where 0.25 was allowed and predicting no change gives 0.44. That supports a large change's direction, and not its size. The other quantities are unchecked. No measured shift was compared for Ga. No measured shift was compared for Te.", "limits": "There is no silicon channel, gate metal or fixed charge, and the layer was put at the interface by hand. The potentials have no explicit long-range electrostatics. PET-MAD's energies favour large dipoles more than r²SCAN's do, so it probably exaggerates differences between layers. The slab's free faces can set its gap. The melt's height is fixed by an assumed volume for each oxide, which the added thickness mostly repeats.", "note": "This is one small glass. Its step scatters from glass to glass by 0.6 to 1.2 V, depending on the layer, so only the mean of many is a prediction. A state's shares are as the DFT code divides it among the atoms, and another division would give other shares.", "zero_of_the_shifts": "The blank only adds HfO₂ to HfO₂, which should shift nothing, yet its vacuum step lies 0.26 ± 0.05 V from that of the stack with no layer, for an unknown cause. So the zero of these shifts is unsure by about that much, and those from the blank were mostly more negative than the measured ones. This layer's mean shift is negative from the blank and positive from the stack with no layer, so the calculation doesn't show which way it moves a threshold.", "threshold_shift_of_all_cells_V": {"mean": -0.071, "standard_error": 0.067, "cells": 128, "mean_from_the_stack_with_no_layer": 0.193}, "r2SCAN": {"vacuum_step_hafnia_less_silica_eV": -1.092, "slab_gap_eV": 3.48, "highest_filled_state_shares": {"O": 0.75, "Si": 0.02, "Hf": 0.02, "Ga": 0.01, "Te": 0.2}, "lowest_empty_state_shares": {"O": 0.51, "Si": 0.01, "Hf": 0.07, "Ga": 0.29, "Te": 0.13}, "threshold_shift_V": -0.699, "largest_force_left_eV_per_angstrom": 0.118, "dopants": {"Ga": {"effective_coordination_number": 4.2, "oxygen_bond_angstrom": 1.884, "share_of_its_oxygens_on_Si": 0.19, "share_of_its_oxygens_on_Hf": 0.67}, "Te": {"effective_coordination_number": 3.45, "oxygen_bond_angstrom": 1.957, "share_of_its_oxygens_on_Si": 0.29, "share_of_its_oxygens_on_Hf": 0.71}}, "Si_O_Si_bridges": 44, "oxygens_on_one_Si": 8, "O_O_bonds": 0}, "structure_from_the_learned_potentials": {"cell_angstrom": [10.5, 10.5, 29.0], "elements": "O O Si O Si O Si O O O O Si O Si O O Si O O O O O O Si O O O O Si O O O Si Si Si O O Si O O Si O Si O O Si Si O O Si O Si Si O Si Si O O O O O O O O O O O Si O O Si Si Hf O O Hf O Hf Hf O O O O O O Hf O Hf O O O O O Hf Hf O Hf Hf O O Hf Hf O O Hf Hf Hf O O Hf O Hf O O O O O O Hf Hf O O O Hf O Hf O O O O O O O O O O O O Hf O O O Hf Hf Ga Ga O Ga O O O Ga O O O O O Te O O O Ga O Ga Te", "tags": "111000110001001010101111110011110111101001001100010100001011100110110101222222112212222211212222122111211211212111222212121211211121111121121121111111111111111111111", "positions_angstrom": [[7.73, 2.938, 10.428], [3.03, 5.69, 9.961], [9.702, 7.569, 13.234], [10.055, 2.446, 9.058], [4.059, 4.326, 6.108], [10.076, 6.903, 7.899], [3.012, 6.157, 11.516], [0.211, 3.536, 11.359], [9.13, 8.247, 6.021], [6.52, 6.773, 7.862], [8.006, 0.011, 5.953], [5.056, 8.182, 11.448], [5.602, 4.932, 6.042], [1.937, 6.441, 5.8], [0.667, 7.431, 9.842], [5.473, 0.71, 6.69], [9.585, 6.844, 10.137], [7.048, 4.171, 8.094], [6.154, 7.556, 15.584], [9.766, 10.467, 7.806], [8.734, 0.54, 10.318], [5.578, 8.241, 9.931], [4.217, 0.705, 10.408], [3.93, 1.875, 9.331], [2.991, 3.079, 9.833], [9.031, 1.884, 12.535], [3.003, 5.303, 5.262], [2.064, 6.485, 7.425], [10.469, 2.678, 12.73], [6.074, 4.837, 10.57], [1.082, 4.412, 8.846], [5.988, 7.053, 12.163], [3.913, 1.186, 6.534], [7.988, 1.598, 11.328], [6.558, 3.639, 9.55], [5.146, 9.582, 12.244], [1.664, 6.098, 12.373], [9.46, 9.825, 6.316], [4.144, 5.238, 12.29], [7.665, 1.368, 8.147], [1.809, 9.397, 6.057], [8.232, 7.644, 9.617], [6.841, 5.403, 7.039], [6.835, 9.361, 8.066], [6.389, 8.961, 18.154], [10.379, 3.88, 9.807], [6.793, 7.977, 8.921], [0.389, 10.054, 5.532], [3.007, 0.001, 5.824], [4.958, 0.66, 11.866], [3.948, 2.685, 5.815], [2.684, 4.446, 8.99], [1.074, 7.456, 8.26], [0.328, 6.162, 5.495], [9.141, 1.09, 8.822], [9.542, 6.713, 6.373], [4.017, 1.497, 12.869], [3.537, 4.511, 7.588], [6.618, 4.926, 13.324], [5.298, 2.418, 15.67], [9.421, 5.221, 9.87], [3.166, 1.264, 7.98], [1.465, 8.93, 7.62], [2.637, 10.249, 14.088], [3.526, 7.7, 11.485], [2.218, 7.992, 5.295], [2.543, 2.309, 15.008], [5.742, 5.422, 12.056], [8.254, 5.712, 6.259], [5.376, 2.599, 9.15], [6.946, 0.243, 7.196], [2.607, 1.313, 13.732], [9.878, 8.681, 23.301], [2.874, 2.184, 21.732], [8.123, 4.588, 23.728], [8.127, 0.773, 22.213], [9.872, 2.186, 21.729], [4.625, 0.773, 22.216], [7.302, 6.165, 14.711], [4.965, 10.019, 16.224], [2.875, 7.431, 21.716], [1.126, 9.825, 23.733], [9.806, 9.032, 18.142], [8.129, 9.83, 23.734], [9.876, 4.904, 21.913], [6.377, 8.682, 23.305], [6.375, 10.158, 21.924], [1.128, 6.019, 22.196], [8.22, 3.577, 19.873], [2.894, 6.244, 18.154], [4.623, 9.829, 23.738], [1.116, 6.272, 20.043], [9.881, 7.432, 21.713], [2.877, 3.437, 23.314], [6.376, 3.44, 23.309], [8.124, 2.144, 23.685], [3.01, 2.435, 19.516], [9.874, 3.438, 23.311], [9.878, 10.158, 21.917], [3.217, 3.802, 17.72], [4.642, 10.161, 18.313], [8.115, 5.015, 18.343], [4.628, 2.142, 23.689], [6.464, 1.041, 18.051], [6.299, 7.541, 19.622], [1.126, 0.772, 22.211], [9.909, 2.429, 19.513], [1.095, 8.79, 19.831], [1.126, 7.383, 23.672], [9.864, 7.612, 19.639], [1.126, 4.582, 23.729], [1.144, 5.107, 18.207], [9.744, 1.011, 18.001], [8.085, 8.724, 19.989], [6.376, 4.905, 21.908], [8.129, 7.389, 23.667], [6.371, 2.184, 21.729], [2.878, 4.902, 21.915], [2.843, 7.678, 19.609], [8.127, 6.022, 22.194], [9.873, 6.223, 18.174], [4.628, 4.586, 23.73], [8.079, 6.253, 20.022], [2.876, 8.68, 23.304], [1.167, 1.024, 19.874], [8.06, 10.083, 18.539], [1.122, 2.139, 23.686], [4.553, 6.303, 20.118], [10.24, 6.283, 14.138], [8.142, 1.019, 20.055], [6.378, 7.435, 21.715], [1.229, 3.539, 19.537], [0.002, 8.918, 13.481], [3.145, 1.227, 17.845], [8.568, 2.217, 15.763], [9.797, 3.692, 17.839], [4.63, 7.388, 23.667], [6.19, 6.002, 18.209], [6.454, 2.43, 19.621], [2.876, 10.156, 21.92], [6.757, 3.537, 17.874], [4.649, 1.027, 19.996], [4.627, 6.021, 22.194], [1.052, 10.146, 18.3], [9.709, 3.887, 15.802], [9.498, 0.652, 16.105], [2.824, 9.165, 18.051], [3.645, 2.473, 16.41], [9.483, 7.1, 11.726], [8.225, 7.677, 13.927], [1.989, 7.49, 15.111], [6.823, 2.286, 16.54], [0.598, 10.278, 16.096], [6.508, 1.183, 11.866], [10.341, 3.582, 14.065], [4.587, 8.781, 19.824], [4.728, 3.585, 19.715], [1.571, 5.773, 14.412], [1.255, 1.684, 12.864], [0.781, 4.94, 16.188], [8.245, 5.086, 16.074], [1.339, 9.187, 14.682], [7.953, 10.028, 16.261], [4.491, 5.13, 18.575], [6.368, 9.414, 15.194]]}, "structure_after_r2SCAN": {"cell_angstrom": [10.5, 10.5, 29.0], "elements": "O O Si O Si O Si O O O O Si O Si O O Si O O O O O O Si O O O O Si O O O Si Si Si O O Si O O Si O Si O O Si Si O O Si O Si Si O Si Si O O O O O O O O O O O Si O O Si Si Hf O O Hf O Hf Hf O O O O O O Hf O Hf O O O O O Hf Hf O Hf Hf O O Hf Hf O O Hf Hf Hf O O Hf O Hf O O O O O O Hf Hf O O O Hf O Hf O O O O O O O O O O O O Hf O O O Hf Hf Ga Ga O Ga O O O Ga O O O O O Te O O O Ga O Ga Te", "tags": "111000110001001010101111110011110111101001001100010100001011100110110101222222112212222211212222122111211211212111222212121211211121111121121121111111111111111111111", "positions_angstrom": [[7.721, 2.891, 10.412], [3.087, 5.646, 9.982], [9.74, 7.382, 13.155], [10.055, 2.446, 9.058], [4.059, 4.326, 6.108], [10.076, 6.903, 7.899], [3.041, 6.056, 11.555], [0.255, 3.431, 11.344], [9.13, 8.247, 6.021], [6.52, 6.773, 7.862], [8.006, 0.011, 5.953], [5.068, 8.084, 11.438], [5.602, 4.932, 6.042], [1.937, 6.441, 5.8], [0.671, 7.408, 9.834], [5.473, 0.71, 6.69], [9.588, 6.791, 10.062], [7.048, 4.171, 8.094], [6.546, 6.865, 15.529], [9.766, 10.467, 7.806], [8.723, 0.484, 10.282], [5.552, 8.18, 9.907], [4.251, 0.633, 10.36], [3.949, 1.836, 9.329], [3.031, 3.046, 9.856], [9.038, 1.759, 12.471], [3.003, 5.303, 5.262], [2.064, 6.485, 7.425], [10.516, 2.452, 12.629], [6.048, 4.783, 10.533], [1.129, 4.382, 8.861], [6.024, 6.962, 12.12], [3.913, 1.186, 6.534], [7.965, 1.536, 11.286], [6.554, 3.598, 9.527], [5.204, 9.492, 12.197], [1.649, 5.947, 12.334], [9.46, 9.825, 6.316], [4.191, 5.152, 12.335], [7.665, 1.368, 8.147], [1.809, 9.397, 6.057], [8.236, 7.63, 9.603], [6.841, 5.403, 7.039], [6.835, 9.361, 8.066], [6.556, 8.224, 18.062], [10.417, 3.85, 9.805], [6.793, 7.977, 8.921], [0.389, 10.054, 5.532], [3.007, 0.001, 5.824], [4.976, 0.553, 11.824], [3.948, 2.685, 5.815], [2.728, 4.412, 9.01], [1.074, 7.456, 8.26], [0.328, 6.162, 5.495], [9.141, 1.09, 8.822], [9.542, 6.713, 6.373], [3.991, 1.339, 12.821], [3.537, 4.511, 7.588], [6.787, 4.76, 13.186], [5.408, 1.652, 15.551], [9.438, 5.162, 9.815], [3.166, 1.264, 7.98], [1.465, 8.93, 7.62], [2.704, 9.895, 13.874], [3.54, 7.605, 11.551], [2.218, 7.992, 5.295], [2.523, 1.835, 15.008], [5.788, 5.34, 12.045], [8.254, 5.712, 6.259], [5.388, 2.554, 9.104], [6.946, 0.243, 7.196], [2.6, 0.98, 13.634], [10.04, 7.902, 23.172], [3.037, 1.405, 21.604], [8.286, 3.809, 23.599], [8.289, -0.005, 22.084], [10.035, 1.407, 21.601], [4.788, -0.005, 22.087], [7.837, 5.68, 14.571], [5.117, 9.195, 16.128], [3.037, 6.653, 21.587], [1.288, 9.047, 23.604], [9.959, 8.29, 18.01], [8.292, 9.051, 23.605], [10.039, 4.125, 21.785], [6.539, 7.904, 23.176], [6.537, 9.38, 21.795], [1.29, 5.24, 22.067], [8.4, 2.822, 19.731], [3.064, 5.54, 18.016], [4.785, 9.05, 23.61], [1.297, 5.508, 19.913], [10.044, 6.653, 21.585], [3.039, 2.658, 23.185], [6.538, 2.661, 23.18], [8.286, 1.365, 23.556], [3.186, 1.693, 19.408], [10.037, 2.659, 23.183], [10.04, 9.379, 21.789], [3.355, 3.098, 17.638], [4.797, 9.407, 18.176], [8.258, 4.282, 18.226], [4.79, 1.363, 23.561], [6.616, 0.304, 17.91], [6.46, 6.794, 19.504], [1.288, -0.006, 22.083], [10.088, 1.689, 19.402], [1.243, 8.032, 19.718], [1.288, 6.604, 23.543], [10.012, 6.874, 19.52], [1.289, 3.803, 23.601], [1.329, 4.386, 18.11], [9.867, 0.288, 17.91], [8.253, 7.971, 19.874], [6.538, 4.126, 21.779], [8.291, 6.611, 23.538], [6.534, 1.406, 21.6], [3.04, 4.123, 21.787], [3.001, 6.942, 19.485], [8.289, 5.244, 22.065], [10.018, 5.47, 18.102], [4.79, 3.807, 23.601], [8.223, 5.498, 19.909], [3.038, 7.902, 23.175], [1.323, 0.267, 19.759], [8.214, 9.338, 18.425], [1.284, 1.36, 23.558], [4.705, 5.537, 19.994], [10.103, 5.977, 14.063], [8.278, 0.257, 19.942], [6.54, 6.656, 21.586], [1.396, 2.783, 19.422], [0.132, 8.652, 13.426], [3.325, 0.515, 17.719], [8.734, 1.544, 15.632], [10.025, 2.954, 17.691], [4.792, 6.61, 23.538], [6.348, 5.253, 18.102], [6.623, 1.67, 19.493], [3.038, 9.378, 21.791], [6.929, 2.788, 17.741], [4.81, 0.268, 19.872], [4.789, 5.242, 22.066], [1.2, 9.404, 18.198], [9.864, 3.233, 15.781], [9.643, -0.018, 16.022], [2.968, 8.445, 17.946], [3.768, 1.779, 16.308], [9.488, 6.939, 11.66], [8.279, 7.524, 13.845], [1.953, 7.007, 15.065], [6.96, 1.558, 16.397], [0.789, 9.697, 16.038], [6.502, 1.128, 11.838], [10.405, 3.321, 13.995], [4.744, 8.02, 19.695], [4.905, 2.832, 19.587], [1.489, 5.331, 14.321], [1.259, 1.413, 12.764], [0.886, 4.465, 16.088], [8.411, 4.425, 16.013], [1.535, 8.75, 14.578], [8.112, 9.352, 16.141], [4.651, 4.393, 18.449], [6.554, 8.713, 15.064]]}, "run_times": ["melt and quench of 2 cells with the learned potential PET-MAD, 64 runs (165 atoms): 2,039 to 6,008 s each on 4 vCPUs (AMD EPYC, Intel Xeon).", "r²SCAN relaxation, 128 runs (165 atoms): 120 to 684 s each on 16 vCPUs (AMD EPYC, Intel Xeon).", "HSE06 single point, 4 runs (165 atoms): 611 to 783 s each on 16 vCPUs (AMD EPYC)."]}